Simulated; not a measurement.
{"defect": "a vacancy of Al", "place": "3.5 Å into the Al₀.₅Ga₀.₅N from interface 2, the N face, (000-1), of GaN against Al₀.₅Ga₀.₅N", "stack": "Al₀.₅Ga₀.₅N on GaN(0001)", "series": ["the Al vacancy in a stack of Al₀.₅Ga₀.₅N on GaN(0001), by its depth at interface 2, the N face, (000-1), of GaN against Al₀.₅Ga₀.₅N"], "model": "The clean cell has 320 atoms and is 12.7 × 11.0 Å in the plane. It repeats 13 Å of GaN and 13 Å of Al₀.₅Ga₀.₅N, with no vacuum. The cell is a coherent (0001) superlattice of 13 Å of GaN and 13 Å of Al₀.₅Ga₀.₅N, with GaN's r²SCAN lattice constant in the plane (a = 3.184 Å). The Al₀.₅Ga₀.₅N is stretched by 1.3%. An alloy is ordered, so that each site's four neighbours have their sublattice's mean composition, and its band edges differ somewhat from a random one's. The stack has no carriers to screen its interfaces' polarisation charges, so each layer has a field, and there is no electron gas. It was built from the ideal lattices, and r²SCAN relaxed its atoms and its period.", "method": "Plane-wave PAW DFT in our DFT code, with waves that fade out about a cutoff of 510 eV and end at 561, the one k-point (¼, ¼, ¼) and 0.01 eV of Gaussian smearing. The meta-GGA r²SCAN and the screened hybrid HSE06 each relaxed all the atoms, at a fixed lattice. The learned potential PET-MAD, which knows no charge, relaxed 86 starts near this site and proposed 32 forms. Rough neutral single points, and then the relaxed states' orbitals, suggested which charges could be stable with the Fermi level between about -0.4 and 3.7 eV on HSE06's scale below. No charge past ±4 was tried, nor past ±2 in a cell that differs from the clean one only by an O atom or an added H. r²SCAN relaxed the likeliest forms, and some that were built by rule, with the charge +4, +3, +2, +1, 0, −1, −2 or −3. In each charge that it held, it also relaxed any new form among the lowest two that another learned potential found from those forms and 32 or more distortions. That search had two rounds, whose starts and forms are counted together, repeats included. The second had more and other distortions, and handed up to twice as many forms to r²SCAN. HSE06 relaxed the lowest of them and further starts, with the charge +4, +3, +2, +1, 0, −1, −2 or −3. Each charge's lowest state was then solved again, in every functional, with a free spin and a search for lower electronic states. A charge counts only if it stays at the defect. Its periodic images are removed by this study's own solution of Komsa and Pasquarello's model, with a Gaussian charge and a fitted dipole between layers of calculated permittivity, lined up at the far atoms. As a check, HSE06 relaxed each state again in a cell of twice the area, without that search. A layer's band edges are calculated apart, in the same functional on a k-mesh, and lined up by the potential at its inner atoms. They are the bulk material's, and lack a thin layer's confinement, though a monolayer's are those of the lone sheet. A crystal's have r²SCAN's shift from spin–orbit coupling, which nothing else has, and a glass's lie in the tails of its bands. No energy has vibrations or temperature.", "known_errors": "Against 10 measured levels of dangling bonds at Si and SiC under SiO₂, HSE06 was 0.58 eV off on average (28% of the gap). That failed our check, as it did no better between like cases than predicting no change. On Si its +1/0 levels were on average 0.31 eV too low (28%), and its 0/−1 levels 0.13 eV too high (12%). On SiC those of a C adatom over a second-layer C, which may not be the measured centre, were 2.01 eV too high (62%). Against 46 measured levels of main-group defects in bulk crystals, placed in the middle of such stacks' channels, HSE06 gave a value for 43, and was 0.13 eV off on average (7% of the gap). That missed our marks, but beat predicting no change between like cases. Against 24 measured levels of transition metals placed likewise, HSE06 was 0.18 eV off on average (13% of the gap). That passed our check. Against 7 measured valence offsets of heterojunctions, HSE06 was 0.12 eV off on average (23% of their size). That missed our marks, but beat predicting no change between like cases. HSE06's isotropic hyperfine couplings were a median of 22% from 9 measured ones. That missed our marks, but beat predicting no change between like cases. A 4×4 k-mesh moved r²SCAN's formation energies of seven defects by up to 0.03 eV (about 1%) in a stack on Si that is 12 Å wide, and a Si vacancy's by 0.18 eV (about 5%) in one of 11 Å. The search for forms had one round unless the method says two, and it can miss a lower one, above all in a glass. After one round, a harder search put some charge over 0.1 eV lower in r²SCAN in 18 of 70 random defects, by 0.55 eV on average (19% of those formation energies) and up to 1.3. After two, a third round did so in 8 of 50 others, by 0.47 eV on average (23% of those formation energies) and up to 1.0. A state with fewer than two unpaired electrons had our DFT code's light search for lower electronic states, and its standard one lowered none of 180 such states. In 139 defects, VASP's r²SCAN levels on the same structures differed by 0.02 eV on average (0.8% of the first layer's HSE06 gap).", "notes": ["In HSE06's charge +4, +3 and +2 a neighbouring N has moved into the vacant site and left its own, which makes another defect. So a level between such a charge and another joins two different defects.", "A cell of twice the area moves HSE06's energy of charge +4 by +0.16 eV and +3 by +0.17 eV, so the values aren't converged to better than that.", "HSE06's charge +1 has opposed spins, and is a broken-symmetry state.", "At a level outside the gap of GaN, one of the two charges would in time give its carrier to those bands. It stays at the defect here, since this thin cell's gap is wider or its own atoms hold it."], "conventions": "Edges, levels and orbitals count from each functional's own valence edge of GaN, where that layer comes nearest to the defect. A formation energy has the Fermi level there, and exchanges atoms with fcc Al. A solid element has its r²SCAN structure, a dense k-mesh, and no spin unless it's Cr, Mn, Fe, Co or Ni. A hybrid's energy for a metal is a doubtful zero, as the program often warned there of an unstable state, and its search lowered Co and Ni by 0.1 to 0.3 eV an atom. Atoms keep their numbers in the clean stack. The near atoms' places count from the defect's centre, with z across the layers. Each is at its periodic image nearest that, so a bond may cross the cell's edge. An IAO charge is an atom's charge in our DFT code's intrinsic atomic orbitals. A distortion includes any shift of whole layers against each other, which so small a cell can exaggerate.", "the_site_in_the_clean_stack_in_HSE06": {"atoms": [{"atom": "Al279", "bonds_angstrom": ["N 1.896", "N 1.902", "N 1.911", "N 1.911"], "bond_angles_degrees": [107.9, 107.9, 108.6, 109.8, 109.8, 112.8], "iao_charge": 1.08}], "distances_between_its_neighbours_angstrom": [3.08, 3.08, 3.08, 3.12, 3.12, 3.18]}, "band_edges_eV": {"HSE06": {"GaN": {"valence": 0.0, "conduction": 3.21}, "Al₀.₅Ga₀.₅N": {"valence": -0.41, "conduction": 3.73}}, "HISS": {"GaN": {"valence": 0.0, "conduction": 4.06}, "Al₀.₅Ga₀.₅N": {"valence": -0.46, "conduction": 4.6}}, "TASK": {"GaN": {"valence": 0.0, "conduction": 3.11}, "Al₀.₅Ga₀.₅N": {"valence": -0.43, "conduction": 3.74}}, "r²SCAN": {"GaN": {"valence": 0.0, "conduction": 2.36}, "Al₀.₅Ga₀.₅N": {"valence": -0.4, "conduction": 2.95}}, "G₀W₀ from HSE06, in the bulk crystal, on HSE06's scale, with no like correction to the defect's levels": {"known_error": "G₀W₀'s edges aren't shown to be better than the hybrids'. It has no vertex terms or vibrations, its gap of Si is 1.41 eV, or 26% over the 1.12 measured at room temperature, and a start from r²SCAN made seven crystals' gaps 6 to 15% narrower.", "GaN": {"valence": -0.8, "conduction": 3.11}, "Al₀.₅Ga₀.₅N": {"valence": -1.28, "conduction": 3.71}}}, "lowest held charges as the Fermi level rises through the gap of GaN": {"HSE06": ["+3", "0", "−1", "−2", "−3"], "HISS": ["+4", "+3", "+1", "0", "−1", "−2", "−3"], "TASK": ["0", "−1", "−2", "−3"], "r²SCAN": ["0", "−1", "−2", "−3"]}, "charge_transition_levels": [{"charges": "+4/+3", "eV": {"HSE06": -0.11, "HISS": 0.31, "TASK": -0.67, "r²SCAN": -0.61}, "against GaN": {"under the valence edge": ["HSE06", "TASK", "r²SCAN"], "in the gap": ["HISS"]}, "in_HSE06": {"both_charges_can_be_the_lowest": true, "mass_weighted_distortion_angstrom_root_u": 1.9, "from the edges of GaN, eV": {"over_valence": -0.11, "under_conduction": 3.32}, "from the edges of Al₀.₅Ga₀.₅N, eV": {"over_valence": 0.31, "under_conduction": 3.84}, "at the fixed atoms of charge +4": {"vertical_level_eV": 0.64, "relaxation_energy_eV": 0.74}, "eV in a cell of twice the area": -0.1}}, {"charges": "+3/+2", "eV": {"HSE06": 0.92, "HISS": 1.24, "TASK": 0.39, "r²SCAN": 0.32}, "against GaN": {"in the gap": ["HSE06", "HISS", "TASK", "r²SCAN"]}, "in_HSE06": {"both_charges_can_be_the_lowest": false, "mass_weighted_distortion_angstrom_root_u": 4.2, "note": "The two charges differ in their bonds, so the distortion and any relaxation energy include that rebonding, which may have a barrier.", "from the edges of GaN, eV": {"over_valence": 0.92, "under_conduction": 2.29}, "from the edges of Al₀.₅Ga₀.₅N, eV": {"over_valence": 1.34, "under_conduction": 2.81}, "at the fixed atoms of charge +3": {"vertical_level_eV": 2.01, "relaxation_energy_eV": 1.09}, "at the fixed atoms of charge +2": {"vertical_level_eV": -0.24, "relaxation_energy_eV": 1.16}, "eV in a cell of twice the area": 0.89}}, {"charges": "+3/0", "eV": {"HSE06": 0.7, "HISS": 0.94, "TASK": -0.04, "r²SCAN": -0.05}, "against GaN": {"in the gap": ["HSE06", "HISS"], "under the valence edge": ["TASK", "r²SCAN"]}, "in_HSE06": {"both_charges_can_be_the_lowest": true, "mass_weighted_distortion_angstrom_root_u": 11.4, "note": "The two charges differ in their bonds, so the distortion and any relaxation energy include that rebonding, which may have a barrier.", "from the edges of GaN, eV": {"over_valence": 0.7, "under_conduction": 2.51}, "from the edges of Al₀.₅Ga₀.₅N, eV": {"over_valence": 1.11, "under_conduction": 3.04}, "eV in a cell of twice the area": 0.64}}, {"charges": "+2/+1", "eV": {"HSE06": 0.61, "HISS": 0.31, "TASK": -0.37, "r²SCAN": -0.36}, "against GaN": {"in the gap": ["HSE06", "HISS"], "under the valence edge": ["TASK", "r²SCAN"]}, "in_HSE06": {"both_charges_can_be_the_lowest": false, "mass_weighted_distortion_angstrom_root_u": 10.8, "note": "The two charges differ in their bonds, so the distortion and any relaxation energy include that rebonding, which may have a barrier.", "from the edges of GaN, eV": {"over_valence": 0.61, "under_conduction": 2.6}, "from the edges of Al₀.₅Ga₀.₅N, eV": {"over_valence": 1.03, "under_conduction": 3.12}, "at the fixed atoms of charge +2": {"vertical_level_eV": 2.62, "relaxation_energy_eV": 2.01}, "eV in a cell of twice the area": 0.47}}, {"charges": "+1/0", "eV": {"HSE06": 0.56, "HISS": 1.27, "TASK": -0.13, "r²SCAN": -0.12}, "against GaN": {"in the gap": ["HSE06", "HISS"], "under the valence edge": ["TASK", "r²SCAN"]}, "in_HSE06": {"both_charges_can_be_the_lowest": false, "mass_weighted_distortion_angstrom_root_u": 1.4, "from the edges of GaN, eV": {"over_valence": 0.56, "under_conduction": 2.65}, "from the edges of Al₀.₅Ga₀.₅N, eV": {"over_valence": 0.97, "under_conduction": 3.18}, "at the fixed atoms of charge +1": {"vertical_level_eV": 0.94, "relaxation_energy_eV": 0.38}, "at the fixed atoms of charge 0": {"vertical_level_eV": 0.19, "relaxation_energy_eV": 0.37}, "eV in a cell of twice the area": 0.56}}, {"charges": "0/−1", "eV": {"HSE06": 1.25, "HISS": 1.51, "TASK": 0.72, "r²SCAN": 0.79}, "against GaN": {"in the gap": ["HSE06", "HISS", "TASK", "r²SCAN"]}, "in_HSE06": {"both_charges_can_be_the_lowest": true, "mass_weighted_distortion_angstrom_root_u": 2.0, "from the edges of GaN, eV": {"over_valence": 1.25, "under_conduction": 1.96}, "from the edges of Al₀.₅Ga₀.₅N, eV": {"over_valence": 1.67, "under_conduction": 2.48}, "at the fixed atoms of charge 0": {"vertical_level_eV": 1.9, "relaxation_energy_eV": 0.65}, "at the fixed atoms of charge −1": {"vertical_level_eV": 0.69, "relaxation_energy_eV": 0.56}, "eV in a cell of twice the area": 1.24}}, {"charges": "−1/−2", "eV": {"HSE06": 1.7, "HISS": 2.15, "TASK": 1.17, "r²SCAN": 1.22}, "against GaN": {"in the gap": ["HSE06", "HISS", "TASK", "r²SCAN"]}, "in_HSE06": {"both_charges_can_be_the_lowest": true, "mass_weighted_distortion_angstrom_root_u": 1.6, "from the edges of GaN, eV": {"over_valence": 1.7, "under_conduction": 1.51}, "from the edges of Al₀.₅Ga₀.₅N, eV": {"over_valence": 2.11, "under_conduction": 2.04}, "at the fixed atoms of charge −1": {"vertical_level_eV": 2.29, "relaxation_energy_eV": 0.59}, "at the fixed atoms of charge −2": {"vertical_level_eV": 1.14, "relaxation_energy_eV": 0.56}, "eV in a cell of twice the area": 1.65}}, {"charges": "−2/−3", "eV": {"HSE06": 2.06, "HISS": 2.49, "TASK": 1.58, "r²SCAN": 1.6}, "against GaN": {"in the gap": ["HSE06", "HISS", "TASK", "r²SCAN"]}, "in_HSE06": {"both_charges_can_be_the_lowest": true, "mass_weighted_distortion_angstrom_root_u": 1.6, "from the edges of GaN, eV": {"over_valence": 2.06, "under_conduction": 1.15}, "from the edges of Al₀.₅Ga₀.₅N, eV": {"over_valence": 2.48, "under_conduction": 1.67}, "at the fixed atoms of charge −2": {"vertical_level_eV": 2.78, "relaxation_energy_eV": 0.72}, "at the fixed atoms of charge −3": {"vertical_level_eV": 1.48, "relaxation_energy_eV": 0.58}, "eV in a cell of twice the area": 2.14}}], "U = E(q+1) + E(q−1) − 2E(q), in eV, by q": {"+3": {"HSE06": 1.03, "HISS": 0.92, "TASK": 1.06, "r²SCAN": 0.93}, "+2": {"HSE06": -0.31, "HISS": -0.92, "TASK": -0.76, "r²SCAN": -0.68}, "+1": {"HSE06": -0.05, "HISS": 0.96, "TASK": 0.24, "r²SCAN": 0.24}, "0": {"HSE06": 0.69, "HISS": 0.24, "TASK": 0.85, "r²SCAN": 0.91}, "−1": {"HSE06": 0.45, "HISS": 0.64, "TASK": 0.45, "r²SCAN": 0.43}, "−2": {"HSE06": 0.36, "HISS": 0.34, "TASK": 0.41, "r²SCAN": 0.38}}, "charge_states": [{"charge": "+4", "formation_energy_eV": {"HSE06": 7.7, "HISS": 6.91, "r²SCAN": 10.12}, "in_HSE06": {"net_spin_moment_mu_B": 1, "atoms": [{"atom": "N295", "bonds_angstrom": {"N259": 1.261, "Ga315": 2.039, "Al307": 2.096}, "bond_angles_degrees": [109.9, 116.8, 119.1], "iao_charge": -0.38, "iao_charge_in_the_clean_stack": -0.96}, {"atom": "N259", "bonds_angstrom": {"N295": 1.261, "N267": 1.394}, "bond_angles_degrees": [120.4], "iao_charge": 0.07, "iao_charge_in_the_clean_stack": -0.97}, {"atom": "N270", "bonds_angstrom": {"Al274": 1.881, "Ga281": 1.939, "Ga254": 1.956}, "bond_angles_degrees": [112.9, 114.3, 120.9], "iao_charge": -0.63, "iao_charge_in_the_clean_stack": -0.96}, {"atom": "N267", "bonds_angstrom": {"N259": 1.394, "Al275": 2.009, "Ga288": 2.089, "Ga251": 2.128}, "bond_angles_degrees": [100.2, 100.6, 103.1, 109.2, 117.9, 124.0], "iao_charge": -0.56, "iao_charge_in_the_clean_stack": -0.96}, {"atom": "Al243", "bonds_angstrom": {"N231": 1.841, "N239": 1.844, "N235": 1.847, "N195": 2.256}, "bond_angles_degrees": [91.1, 95.0, 95.0, 118.4, 118.6, 121.8], "iao_charge": 1.12, "iao_charge_in_the_clean_stack": 1.08}, {"atom": "Ga283", "bonds_angstrom": {"N263": 1.868, "N272": 1.877, "N299": 1.879}, "bond_angles_degrees": [115.0, 115.5, 122.1], "iao_charge": 0.9, "iao_charge_in_the_clean_stack": 0.84}, {"atom": "Ga287", "bonds_angstrom": {"N262": 1.867, "N268": 1.875, "N303": 1.88}, "bond_angles_degrees": [115.8, 116.0, 122.3], "iao_charge": 0.91, "iao_charge_in_the_clean_stack": 0.84}, {"atom": "Ga318", "bonds_angstrom": {"N14": 1.867, "N297": 1.881, "N290": 1.887}, "bond_angles_degrees": [114.7, 116.3, 121.6], "iao_charge": 0.9, "iao_charge_in_the_clean_stack": 0.85}], "distances_across_the_defect_angstrom": {"N295–N259": 1.26, "N259–N267": 1.39, "N295–N267": 2.31, "N259–N270": 2.94, "N295–N270": 3.38, "N270–N267": 3.42}, "new_bonds_angstrom": {"N195–Al243": 2.26, "N259–N267": 1.39, "N259–N295": 1.26}, "broken_bonds_angstrom": {"Al243–N259": 3.93, "N259–Ga283": 3.06, "N259–Ga287": 3.81, "N295–Ga318": 2.91}, "largest_move_of_a_host_atom_angstrom": {"within 5 Å": 1.97, "beyond": 0.18}, "hirshfeld_spins": {"N270": 0.75}, "hyperfine_couplings_MHz": [{"atom": "Ga281", "isotope": "Ga-69", "isotropic": -107.8, "principal_values": [-109.5, -108.3, -105.7]}, {"atom": "N270", "isotope": "N-14", "isotropic": 30.4, "principal_values": [-8.9, -8.2, 108.4]}, {"atom": "Ga254", "isotope": "Ga-69", "isotropic": -98.3, "principal_values": [-104.3, -99.7, -90.9]}, {"atom": "Al274", "isotope": "Al-27", "isotropic": -31.2, "principal_values": [-32.7, -32.1, -28.9]}], "localised_orbitals": [{"eV": 0.49, "spin": "down", "filling": 0.0, "share_on_the_near_atoms": 0.84, "largest_shares": {"N270": 0.67}}, {"eV": 1.36, "spin": "up", "filling": 0.0, "share_on_the_near_atoms": 0.82, "largest_shares": {"N259": 0.31, "N295": 0.22, "N267": 0.07, "Ga318": 0.06}}, {"eV": 1.39, "spin": "down", "filling": 0.0, "share_on_the_near_atoms": 0.81, "largest_shares": {"N259": 0.3, "N295": 0.21, "N267": 0.07, "Ga318": 0.06}}], "included_correction_for_periodic_images_eV": 1.41, "near_atoms_angstrom": {"N259": [-0.21, 0.64, 0.2], "N295": [-0.15, 0.46, 1.44], "N267": [-1.44, 0.93, -0.41], "N270": [0.03, -2.15, -0.69], "Ga251": [-1.52, 0.91, -2.54], "Al307": [1.61, 0.99, 2.46], "N231": [0.03, -0.02, -3.2], "Ga254": [0.02, -1.87, -2.62], "Ga288": [-3.22, -0.05, 0.05], "Al274": [1.65, -2.81, -0.01], "Ga315": [-1.77, 1.02, 2.54], "Ga281": [-1.67, -2.8, -0.01], "Al275": [-1.61, 2.88, 0.04], "Ga318": [-0.02, -2.19, 2.63], "Ga283": [1.57, 3.13, 0.08], "Ga287": [3.5, -0.2, 0.07], "N303": [3.11, -0.01, 1.9], "N290": [1.62, -2.74, 1.88], "N299": [1.55, 2.79, 1.93], "N262": [3.16, -1.88, -0.67], "N263": [-0.05, 3.69, -0.66], "Al243": [1.62, 0.91, -3.27], "N297": [-1.67, -2.79, 1.94], "N235": [1.57, 2.75, -3.12], "N239": [3.19, -0.03, -3.13], "N14": [-0.02, -1.84, 4.46], "N272": [3.23, 3.69, -0.6], "N268": [4.83, 0.94, -0.6], "N195": [1.57, 0.9, -5.52]}}, "change of HSE06's formation energy in a cell of twice the area, eV": 0.16, "higher_forms_without_the_electronic_search": {"HSE06": [{"eV_higher": 0.12, "net_spin_moment_mu_B": 1, "new_bonds_angstrom": {"N259–N267": 1.39, "N267–N295": 1.26}, "broken_bonds_angstrom": {"Ga251–N267": 3.78, "N267–Al275": 3.13, "N267–Ga288": 3.87, "N295–Ga318": 2.91}}], "r²SCAN": [{"eV_higher": 0.15, "net_spin_moment_mu_B": 1, "new_bonds_angstrom": {"N259–N267": 1.4, "N267–N295": 1.28}, "broken_bonds_angstrom": {"Ga251–N267": 3.75, "N267–Al275": 3.13, "N267–Ga288": 3.84, "N295–Ga318": 2.85}}]}}, {"charge": "+3", "formation_energy_eV": {"HSE06": 7.59, "HISS": 7.22, "r²SCAN": 9.51}, "in_HSE06": {"net_spin_moment_mu_B": 0, "atoms": [{"atom": "N295", "bonds_angstrom": {"N259": 1.261, "Ga315": 2.025, "Al307": 2.065}, "bond_angles_degrees": [111.4, 116.4, 118.5], "iao_charge": -0.39, "iao_charge_in_the_clean_stack": -0.96}, {"atom": "N259", "bonds_angstrom": {"N295": 1.261, "N267": 1.398}, "bond_angles_degrees": [120.2], "iao_charge": 0.1, "iao_charge_in_the_clean_stack": -0.97}, {"atom": "N270", "bonds_angstrom": {"Al274": 1.801, "Ga281": 1.864, "Ga254": 1.873}, "bond_angles_degrees": [109.3, 111.1, 118.2], "iao_charge": -1.0, "iao_charge_in_the_clean_stack": -0.96}, {"atom": "N267", "bonds_angstrom": {"N259": 1.398, "Al275": 1.995, "Ga288": 2.085, "Ga251": 2.123}, "bond_angles_degrees": [99.1, 100.1, 103.6, 110.1, 117.7, 124.6], "iao_charge": -0.56, "iao_charge_in_the_clean_stack": -0.96}, {"atom": "Al243", "bonds_angstrom": {"N231": 1.829, "N239": 1.844, "N235": 1.848, "N195": 2.329}, "bond_angles_degrees": [89.8, 93.5, 93.5, 118.8, 119.2, 121.5], "iao_charge": 1.12, "iao_charge_in_the_clean_stack": 1.08}, {"atom": "Ga283", "bonds_angstrom": {"N263": 1.865, "N272": 1.88, "N299": 1.882}, "bond_angles_degrees": [114.4, 115.8, 122.4], "iao_charge": 0.89, "iao_charge_in_the_clean_stack": 0.84}, {"atom": "Ga287", "bonds_angstrom": {"N262": 1.862, "N268": 1.882, "N303": 1.885}, "bond_angles_degrees": [115.1, 116.2, 122.4], "iao_charge": 0.91, "iao_charge_in_the_clean_stack": 0.84}, {"atom": "Ga318", "bonds_angstrom": {"N297": 1.876, "N290": 1.883, "N14": 1.886}, "bond_angles_degrees": [113.5, 115.1, 122.7], "iao_charge": 0.91, "iao_charge_in_the_clean_stack": 0.85}], "distances_across_the_defect_angstrom": {"N295–N259": 1.26, "N259–N267": 1.4, "N295–N267": 2.31, "N259–N270": 2.85, "N295–N270": 3.27, "N270–N267": 3.32}, "new_bonds_angstrom": {"N195–Al243": 2.33, "N259–N267": 1.4, "N259–N295": 1.26}, "broken_bonds_angstrom": {"Al243–N259": 3.89, "N259–Ga283": 3.01, "N259–Ga287": 3.8, "N295–Ga318": 2.91}, "largest_move_of_a_host_atom_angstrom": {"within 5 Å": 1.96, "beyond": 0.16}, "localised_orbitals": [{"eV": -0.61, "spin": "both", "filling": 1.0, "share_on_the_near_atoms": 0.63, "largest_shares": {"N270": 0.51}}, {"eV": 1.79, "spin": "both", "filling": 0.0, "share_on_the_near_atoms": 0.81, "largest_shares": {"N259": 0.3, "N295": 0.21, "N267": 0.07, "Ga318": 0.07}}, {"eV": 2.27, "spin": "both", "filling": 0.0, "share_on_the_near_atoms": 0.59, "largest_shares": {"Ga287": 0.22, "Ga283": 0.15, "N259": 0.09, "Al243": 0.05}}], "included_correction_for_periodic_images_eV": 0.75, "near_atoms_angstrom": {"N259": [-0.2, 0.7, 0.21], "N295": [-0.14, 0.5, 1.46], "N267": [-1.43, 0.95, -0.4], "N270": [0.03, -2.02, -0.62], "Ga251": [-1.51, 0.9, -2.52], "Al307": [1.6, 0.99, 2.45], "Ga254": [0.02, -1.88, -2.49], "Ga281": [-1.58, -2.76, -0.05], "Al274": [1.57, -2.77, -0.04], "N231": [0.03, -0.02, -3.2], "Ga288": [-3.2, -0.06, 0.05], "Ga315": [-1.77, 1.02, 2.54], "Al275": [-1.61, 2.89, 0.04], "Ga318": [-0.03, -2.18, 2.59], "Ga283": [1.56, 3.13, 0.08], "Ga287": [3.49, -0.21, 0.06], "N303": [3.1, -0.01, 1.9], "N290": [1.62, -2.75, 1.88], "Al243": [1.61, 0.9, -3.22], "N299": [1.55, 2.8, 1.93], "N262": [3.16, -1.89, -0.67], "N263": [-0.05, 3.69, -0.65], "N297": [-1.67, -2.79, 1.94], "N235": [1.57, 2.75, -3.11], "N239": [3.19, -0.03, -3.12], "N14": [-0.02, -1.84, 4.44], "N272": [3.23, 3.68, -0.6], "N268": [4.83, 0.93, -0.6], "N195": [1.57, 0.89, -5.55]}}, "change of HSE06's formation energy in a cell of twice the area, eV": 0.17, "higher_forms_without_the_electronic_search": {"r²SCAN": [{"eV_higher": 0.04, "net_spin_moment_mu_B": 0, "new_bonds_angstrom": {"N259–N270": 1.42, "N259–N295": 1.28}, "broken_bonds_angstrom": {"Al243–N259": 3.86, "N259–Ga283": 3.74, "N259–Ga287": 3.02, "N295–Ga315": 2.84}}, {"eV_higher": 0.1, "net_spin_moment_mu_B": 0, "new_bonds_angstrom": {"N259–N267": 1.42, "N267–N295": 1.28}, "broken_bonds_angstrom": {"Ga251–N267": 3.72, "N267–Al275": 3.09, "N267–Ga288": 3.82, "N295–Ga318": 2.84}}, {"eV_higher": 0.15, "net_spin_moment_mu_B": 0, "new_bonds_angstrom": {"N259–N270": 1.42, "N270–N295": 1.28}, "broken_bonds_angstrom": {"Ga254–N270": 3.72, "N270–Al274": 3.11, "N270–Ga281": 3.79, "N295–Ga315": 2.82}}, {"eV_higher": 0.38, "net_spin_moment_mu_B": 0, "new_bonds_angstrom": {"N259–N267": 1.57, "N267–N270": 1.6, "N267–N295": 1.56}, "broken_bonds_angstrom": {"Ga251–N267": 3.7, "N267–Al275": 3.68, "N267–Ga288": 3.67}}]}}, {"charge": "+2", "formation_energy_eV": {"HSE06": 8.52, "HISS": 8.46, "r²SCAN": 9.83}, "in_HSE06": {"net_spin_moment_mu_B": 1, "atoms": [{"atom": "N295", "bonds_angstrom": {"N259": 1.423, "Ga315": 1.986, "Al307": 1.992, "Ga318": 2.188}, "bond_angles_degrees": [100.5, 103.6, 107.7, 108.6, 109.6, 126.0], "iao_charge": -0.56, "iao_charge_in_the_clean_stack": -0.96}, {"atom": "N259", "bonds_angstrom": {"N295": 1.423, "N267": 1.45}, "bond_angles_degrees": [118.8], "iao_charge": -0.05, "iao_charge_in_the_clean_stack": -0.97}, {"atom": "N270", "bonds_angstrom": {"Al274": 1.8, "Ga254": 1.862, "Ga281": 1.866}, "bond_angles_degrees": [110.2, 111.8, 119.2], "iao_charge": -0.99, "iao_charge_in_the_clean_stack": -0.96}, {"atom": "N267", "bonds_angstrom": {"N259": 1.45, "Al275": 1.959, "Ga288": 2.05, "Ga251": 2.116}, "bond_angles_degrees": [99.0, 100.9, 102.7, 110.3, 117.5, 124.7], "iao_charge": -0.57, "iao_charge_in_the_clean_stack": -0.96}, {"atom": "Al243", "bonds_angstrom": {"N231": 1.826, "N239": 1.842, "N235": 1.846}, "bond_angles_degrees": [119.0, 119.3, 121.5], "iao_charge": 1.12, "iao_charge_in_the_clean_stack": 1.08}, {"atom": "Ga283", "bonds_angstrom": {"N263": 1.866, "N299": 1.878, "N272": 1.901}, "bond_angles_degrees": [113.5, 116.4, 120.2], "iao_charge": 0.88, "iao_charge_in_the_clean_stack": 0.84}, {"atom": "Ga287", "bonds_angstrom": {"N262": 1.866, "N303": 1.881, "N268": 1.89}, "bond_angles_degrees": [114.9, 117.4, 121.2], "iao_charge": 0.91, "iao_charge_in_the_clean_stack": 0.84}], "distances_across_the_defect_angstrom": {"N295–N259": 1.42, "N259–N267": 1.45, "N295–N267": 2.47, "N259–N270": 2.85, "N295–N270": 3.24, "N270–N267": 3.33}, "new_bonds_angstrom": {"N259–N267": 1.45, "N259–N295": 1.42}, "broken_bonds_angstrom": {"Al243–N259": 3.88, "N259–Ga283": 2.96, "N259–Ga287": 3.72}, "largest_move_of_a_host_atom_angstrom": {"within 5 Å": 1.94, "beyond": 0.15}, "hirshfeld_spins": {"N259": 0.59, "N267": 0.1, "N295": 0.09}, "hyperfine_couplings_MHz": [{"atom": "Ga318", "isotope": "Ga-69", "isotropic": 193.3, "principal_values": [178.4, 178.7, 222.9]}, {"atom": "N259", "isotope": "N-14", "isotropic": 53.7, "principal_values": [15.5, 15.6, 129.9]}, {"atom": "Al275", "isotope": "Al-27", "isotropic": 50.4, "principal_values": [46.7, 47.3, 57.2]}, {"atom": "N267", "isotope": "N-14", "isotropic": 0.4, "principal_values": [-4.8, -3.9, 9.7]}], "localised_orbitals": [{"eV": -0.39, "spin": "up", "filling": 1.0, "share_on_the_near_atoms": 0.76, "largest_shares": {"N270": 0.39, "N259": 0.1, "N295": 0.1}}, {"eV": -0.22, "spin": "down", "filling": 1.0, "share_on_the_near_atoms": 0.79, "largest_shares": {"N270": 0.62}}, {"eV": -0.03, "spin": "up", "filling": 1.0, "share_on_the_near_atoms": 0.82, "largest_shares": {"N259": 0.28, "N270": 0.24, "N295": 0.09, "N267": 0.08}}, {"eV": 2.45, "spin": "down", "filling": 0.0, "share_on_the_near_atoms": 0.6, "largest_shares": {"Ga283": 0.19, "Ga287": 0.17, "N259": 0.12, "Al243": 0.05}}, {"eV": 2.46, "spin": "up", "filling": 0.0, "share_on_the_near_atoms": 0.57, "largest_shares": {"Ga287": 0.22, "Ga283": 0.19, "N259": 0.06, "Al243": 0.06}}, {"eV": 2.76, "spin": "down", "filling": 0.0, "share_on_the_near_atoms": 0.81, "largest_shares": {"N259": 0.42, "N267": 0.07, "N295": 0.07}}], "included_correction_for_periodic_images_eV": 0.32, "near_atoms_angstrom": {"N259": [-0.14, 0.62, 0.28], "N295": [-0.12, 0.23, 1.64], "N267": [-1.41, 0.92, -0.35], "N270": [0.03, -2.07, -0.63], "Ga318": [-0.05, -1.83, 2.39], "Ga251": [-1.49, 0.88, -2.46], "Al307": [1.54, 0.97, 2.46], "Ga254": [0.02, -1.89, -2.48], "Ga288": [-3.16, -0.07, 0.06], "N231": [0.03, -0.04, -3.19], "Al274": [1.57, -2.79, -0.03], "Ga281": [-1.59, -2.78, -0.04], "Ga315": [-1.71, 1.0, 2.55], "Al275": [-1.59, 2.82, 0.06], "Ga283": [1.54, 3.06, 0.1], "Ga287": [3.48, -0.21, 0.08], "N303": [3.1, 0.0, 1.91], "Al243": [1.61, 0.89, -3.18], "N299": [1.54, 2.79, 1.95], "N263": [-0.06, 3.68, -0.65], "N262": [3.16, -1.89, -0.67], "N235": [1.57, 2.74, -3.11], "N239": [3.19, -0.04, -3.12], "N272": [3.21, 3.66, -0.58], "N268": [4.83, 0.92, -0.59]}}, "change of HSE06's formation energy in a cell of twice the area, eV": 0.14, "higher_forms_without_the_electronic_search": {"r²SCAN": [{"eV_higher": 0.11, "net_spin_moment_mu_B": 1, "new_bonds_angstrom": {"N259–N267": 1.47, "N267–N295": 1.44}, "broken_bonds_angstrom": {"Ga251–N267": 3.7, "N267–Al275": 3.0, "N267–Ga288": 3.73}}]}}, {"charge": "+1", "formation_energy_eV": {"HSE06": 9.13, "HISS": 8.77, "r²SCAN": 9.47}, "in_HSE06": {"net_spin_moment_mu_B": 0, "atoms": [{"atom": "N295", "bonds_angstrom": {"Al307": 1.909, "Ga315": 1.952, "Ga318": 1.952}, "bond_angles_degrees": [114.8, 116.7, 116.7], "iao_charge": -0.63, "iao_charge_in_the_clean_stack": -0.96}, {"atom": "N259", "bonds_angstrom": {"Al243": 1.898, "Ga287": 1.938, "Ga283": 1.939}, "bond_angles_degrees": [115.5, 115.5, 116.5], "iao_charge": -0.62, "iao_charge_in_the_clean_stack": -0.97}, {"atom": "N270", "bonds_angstrom": {"Al274": 1.897, "Ga281": 1.944, "Ga254": 1.953}, "bond_angles_degrees": [112.7, 114.9, 120.4], "iao_charge": -0.62, "iao_charge_in_the_clean_stack": -0.96}, {"atom": "N267", "bonds_angstrom": {"Al275": 1.897, "Ga288": 1.944, "Ga251": 1.952}, "bond_angles_degrees": [112.8, 114.9, 120.2], "iao_charge": -0.62, "iao_charge_in_the_clean_stack": -0.96}], "distances_across_the_defect_angstrom": {"N295–N259": 3.54, "N295–N267": 3.55, "N295–N270": 3.55, "N259–N267": 3.65, "N259–N270": 3.65, "N270–N267": 3.73}, "largest_move_of_a_host_atom_angstrom": {"within 5 Å": 0.33, "beyond": 0.03}, "hirshfeld_spins": {"N259": 0.76, "N270": -0.76, "N267": -0.76, "N295": 0.74}, "localised_orbitals": [{"eV": 1.11, "spin": "down", "filling": 0.0, "share_on_the_near_atoms": 0.81, "largest_shares": {"N259": 0.38, "N295": 0.31}}, {"eV": 1.16, "spin": "up", "filling": 0.0, "share_on_the_near_atoms": 0.83, "largest_shares": {"N270": 0.36, "N267": 0.34}}, {"eV": 1.56, "spin": "up", "filling": 0.0, "share_on_the_near_atoms": 0.84, "largest_shares": {"N267": 0.38, "N270": 0.35}}], "included_correction_for_periodic_images_eV": 0.09, "near_atoms_angstrom": {"N295": [0.03, 0.02, 2.16], "N259": [1.81, 1.04, -0.73], "N270": [0.03, -2.14, -0.66], "N267": [-1.84, 1.09, -0.66], "N231": [0.03, 0.02, -3.15], "Ga318": [0.0, -1.9, 2.54], "Ga315": [-1.64, 0.95, 2.54], "Ga254": [0.0, -1.85, -2.59], "Ga251": [-1.6, 0.93, -2.59], "Al307": [1.64, 0.95, 2.56], "Al243": [1.59, 0.92, -2.61], "Ga287": [3.23, -0.04, 0.02], "Ga283": [1.58, 2.82, 0.02], "Ga281": [-1.67, -2.8, 0.02], "Ga288": [-3.26, -0.04, 0.02], "Al274": [1.66, -2.81, 0.02], "Al275": [-1.61, 2.85, 0.02]}}, "change of HSE06's formation energy in a cell of twice the area, eV": -0.01, "higher_forms_without_the_electronic_search": {"HSE06": [{"eV_higher": 0.05, "net_spin_moment_mu_B": 4}], "r²SCAN": [{"eV_higher": 0.06, "net_spin_moment_mu_B": 4}, {"eV_higher": 0.89, "net_spin_moment_mu_B": 0, "new_bonds_angstrom": {"N259–N267": 1.42, "N259–N295": 1.34}, "broken_bonds_angstrom": {"Al243–N259": 3.46, "N259–Ga283": 3.04, "N259–Ga287": 3.4, "N295–Ga318": 2.36}}, {"eV_higher": 0.98, "net_spin_moment_mu_B": 0, "new_bonds_angstrom": {"Ga251–Ga288": 2.82, "N259–N267": 1.57, "N267–N270": 1.6, "N267–N295": 1.56}, "broken_bonds_angstrom": {"Ga251–N267": 3.28, "N267–Al275": 3.48, "N267–Ga288": 3.35}}, {"eV_higher": 1.2, "net_spin_moment_mu_B": 2, "new_bonds_angstrom": {"Ga251–Ga288": 2.81, "N259–N267": 1.44, "N267–N295": 1.42}, "broken_bonds_angstrom": {"Ga251–N267": 3.52, "N267–Al275": 3.54, "N267–Ga288": 3.61}}, {"eV_higher": 1.47, "net_spin_moment_mu_B": 0}]}}, {"charge": "0", "formation_energy_eV": {"HSE06": 9.69, "HISS": 10.04, "r²SCAN": 9.35}, "in_HSE06": {"net_spin_moment_mu_B": 3, "atoms": [{"atom": "N295", "bonds_angstrom": {"Al307": 1.88, "Ga315": 1.926, "Ga318": 1.926}, "bond_angles_degrees": [113.8, 115.9, 115.9], "iao_charge": -0.72, "iao_charge_in_the_clean_stack": -0.96}, {"atom": "N259", "bonds_angstrom": {"Al243": 1.871, "Ga287": 1.914, "Ga283": 1.915}, "bond_angles_degrees": [114.3, 114.3, 115.6], "iao_charge": -0.73, "iao_charge_in_the_clean_stack": -0.97}, {"atom": "N270", "bonds_angstrom": {"Al274": 1.878, "Ga281": 1.925, "Ga254": 1.928}, "bond_angles_degrees": [112.0, 114.3, 119.7], "iao_charge": -0.7, "iao_charge_in_the_clean_stack": -0.96}, {"atom": "N267", "bonds_angstrom": {"Al275": 1.878, "Ga288": 1.925, "Ga251": 1.928}, "bond_angles_degrees": [112.0, 114.3, 119.5], "iao_charge": -0.7, "iao_charge_in_the_clean_stack": -0.96}], "distances_across_the_defect_angstrom": {"N295–N259": 3.42, "N295–N267": 3.45, "N295–N270": 3.45, "N259–N267": 3.55, "N259–N270": 3.55, "N270–N267": 3.65}, "largest_move_of_a_host_atom_angstrom": {"within 5 Å": 0.28, "beyond": 0.02}, "hirshfeld_spins": {"N270": 0.63, "N267": 0.63, "N295": 0.58, "N259": 0.57}, "hyperfine_couplings_MHz": [{"atom": "N270", "isotope": "N-14", "isotropic": 11.4, "principal_values": [0.4, 0.5, 33.5]}, {"atom": "N267", "isotope": "N-14", "isotropic": 11.5, "principal_values": [0.4, 0.6, 33.4]}, {"atom": "N295", "isotope": "N-14", "isotropic": 12.1, "principal_values": [2.0, 2.1, 32.3]}, {"atom": "N259", "isotope": "N-14", "isotropic": 12.0, "principal_values": [1.9, 2.0, 32.2]}], "localised_orbitals": [{"eV": 0.36, "spin": "down", "filling": 1.0, "share_on_the_near_atoms": 0.78, "largest_shares": {"N259": 0.19, "N295": 0.19, "N267": 0.15, "N270": 0.14}}, {"eV": 1.67, "spin": "down", "filling": 0.0, "share_on_the_near_atoms": 0.84, "largest_shares": {"N259": 0.31, "N270": 0.2, "N267": 0.2}}, {"eV": 1.74, "spin": "down", "filling": 0.0, "share_on_the_near_atoms": 0.83, "largest_shares": {"N270": 0.29, "N267": 0.24, "N259": 0.17}}, {"eV": 1.81, "spin": "down", "filling": 0.0, "share_on_the_near_atoms": 0.83, "largest_shares": {"N295": 0.46, "N267": 0.14, "N270": 0.09}}], "included_correction_for_periodic_images_eV": 0.0, "near_atoms_angstrom": {"N295": [0.03, 0.02, 2.09], "N259": [1.75, 1.01, -0.69], "N270": [0.03, -2.09, -0.64], "N267": [-1.8, 1.07, -0.64], "Ga315": [-1.61, 0.93, 2.51], "Ga318": [0.0, -1.86, 2.51], "Al243": [1.58, 0.91, -2.55], "Al307": [1.61, 0.93, 2.53], "Ga254": [0.0, -1.83, -2.55], "Ga251": [-1.59, 0.92, -2.55], "N231": [0.02, 0.01, -3.17], "Ga287": [3.19, -0.03, 0.02], "Ga283": [1.57, 2.78, 0.02], "Al274": [1.64, -2.78, 0.02], "Ga281": [-1.65, -2.78, 0.01], "Ga288": [-3.23, -0.03, 0.01], "Al275": [-1.59, 2.82, 0.02]}}, "change of HSE06's formation energy in a cell of twice the area, eV": -0.01, "higher_forms_without_the_electronic_search": {"HSE06": [{"eV_higher": 0.07, "net_spin_moment_mu_B": 1}], "r²SCAN": [{"eV_higher": 0.14, "net_spin_moment_mu_B": 1}]}}, {"charge": "−1", "formation_energy_eV": {"HSE06": 10.94, "HISS": 11.55, "r²SCAN": 10.14}, "in_HSE06": {"net_spin_moment_mu_B": 2, "atoms": [{"atom": "N295", "bonds_angstrom": {"Al307": 1.886, "Ga315": 1.933, "Ga318": 1.934}, "bond_angles_degrees": [115.4, 117.6, 117.7], "iao_charge": -0.64, "iao_charge_in_the_clean_stack": -0.96}, {"atom": "N259", "bonds_angstrom": {"Al243": 1.885, "Ga287": 1.923, "Ga283": 1.926}, "bond_angles_degrees": [115.3, 115.4, 118.1], "iao_charge": -0.63, "iao_charge_in_the_clean_stack": -0.97}, {"atom": "N270", "bonds_angstrom": {"Al274": 1.808, "Ga281": 1.869, "Ga254": 1.871}, "bond_angles_degrees": [109.0, 112.6, 118.8], "iao_charge": -0.97, "iao_charge_in_the_clean_stack": -0.96}, {"atom": "N267", "bonds_angstrom": {"Al275": 1.809, "Ga288": 1.867, "Ga251": 1.871}, "bond_angles_degrees": [109.1, 112.5, 118.8], "iao_charge": -0.97, "iao_charge_in_the_clean_stack": -0.96}], "distances_across_the_defect_angstrom": {"N295–N270": 3.43, "N295–N267": 3.43, "N295–N259": 3.53, "N259–N270": 3.54, "N259–N267": 3.55, "N270–N267": 3.56}, "largest_move_of_a_host_atom_angstrom": {"within 5 Å": 0.3, "beyond": 0.03}, "hirshfeld_spins": {"N259": 0.73, "N295": 0.72}, "hyperfine_couplings_MHz": [{"atom": "N259", "isotope": "N-14", "isotropic": 17.2, "principal_values": [-1.9, -1.9, 55.3]}, {"atom": "N295", "isotope": "N-14", "isotropic": 17.5, "principal_values": [-1.4, -1.4, 55.2]}, {"atom": "Al243", "isotope": "Al-27", "isotropic": -14.2, "principal_values": [-14.9, -14.8, -12.9]}, {"atom": "N267", "isotope": "N-14", "isotropic": 3.9, "principal_values": [1.9, 2.1, 7.8]}], "localised_orbitals": [{"eV": 0.33, "spin": "up", "filling": 1.0, "share_on_the_near_atoms": 0.75, "largest_shares": {"N267": 0.31, "N270": 0.31}}, {"eV": 0.36, "spin": "down", "filling": 1.0, "share_on_the_near_atoms": 0.76, "largest_shares": {"N270": 0.28, "N267": 0.27, "N295": 0.05, "N259": 0.04}}, {"eV": 0.67, "spin": "up", "filling": 1.0, "share_on_the_near_atoms": 0.78, "largest_shares": {"N270": 0.33, "N267": 0.33}}, {"eV": 0.95, "spin": "down", "filling": 1.0, "share_on_the_near_atoms": 0.81, "largest_shares": {"N267": 0.35, "N270": 0.34}}, {"eV": 2.09, "spin": "down", "filling": 0.0, "share_on_the_near_atoms": 0.82, "largest_shares": {"N259": 0.35, "N295": 0.27, "N267": 0.06, "N270": 0.06}}, {"eV": 2.43, "spin": "down", "filling": 0.0, "share_on_the_near_atoms": 0.83, "largest_shares": {"N295": 0.4, "N259": 0.33}}], "included_correction_for_periodic_images_eV": 0.11, "near_atoms_angstrom": {"N270": [0.05, -2.03, -0.59], "N267": [-1.74, 1.06, -0.59], "N295": [0.03, 0.02, 2.16], "N259": [1.81, 1.04, -0.72], "Ga254": [0.0, -1.83, -2.45], "Ga251": [-1.58, 0.92, -2.45], "Ga318": [0.0, -1.89, 2.48], "Ga315": [-1.64, 0.95, 2.48], "Al243": [1.57, 0.91, -2.58], "N231": [0.02, 0.02, -3.16], "Al307": [1.63, 0.94, 2.55], "Ga281": [-1.58, -2.75, -0.02], "Ga288": [-3.17, 0.01, -0.02], "Al274": [1.58, -2.78, 0.0], "Ga287": [3.2, -0.06, 0.02], "Al275": [-1.62, 2.77, -0.01], "Ga283": [1.56, 2.81, 0.02]}}, "change of HSE06's formation energy in a cell of twice the area, eV": -0.02, "higher_forms_without_the_electronic_search": {"r²SCAN": [{"eV_higher": 0.69, "net_spin_moment_mu_B": 0}]}}, {"charge": "−2", "formation_energy_eV": {"HSE06": 12.63, "HISS": 13.7, "r²SCAN": 11.36}, "in_HSE06": {"net_spin_moment_mu_B": 1, "atoms": [{"atom": "N295", "bonds_angstrom": {"Al307": 1.884, "Ga315": 1.928, "Ga318": 1.929}, "bond_angles_degrees": [115.9, 118.2, 118.2], "iao_charge": -0.63, "iao_charge_in_the_clean_stack": -0.96}, {"atom": "N259", "bonds_angstrom": {"Al243": 1.804, "Ga287": 1.845, "Ga283": 1.847}, "bond_angles_degrees": [113.1, 113.1, 116.7], "iao_charge": -0.98, "iao_charge_in_the_clean_stack": -0.97}, {"atom": "N270", "bonds_angstrom": {"Al274": 1.801, "Ga281": 1.853, "Ga254": 1.863}, "bond_angles_degrees": [110.0, 112.5, 120.5], "iao_charge": -0.98, "iao_charge_in_the_clean_stack": -0.96}, {"atom": "N267", "bonds_angstrom": {"Al275": 1.802, "Ga288": 1.852, "Ga251": 1.863}, "bond_angles_degrees": [110.0, 112.4, 120.6], "iao_charge": -0.98, "iao_charge_in_the_clean_stack": -0.96}], "distances_across_the_defect_angstrom": {"N295–N267": 3.45, "N295–N259": 3.46, "N295–N270": 3.46, "N259–N267": 3.51, "N259–N270": 3.52, "N270–N267": 3.61}, "largest_move_of_a_host_atom_angstrom": {"within 5 Å": 0.28, "beyond": 0.04}, "hirshfeld_spins": {"N295": 0.73}, "hyperfine_couplings_MHz": [{"atom": "N295", "isotope": "N-14", "isotropic": 35.9, "principal_values": [-2.6, -2.1, 112.5]}, {"atom": "Al307", "isotope": "Al-27", "isotropic": -29.5, "principal_values": [-31.0, -30.3, -27.4]}, {"atom": "N3", "isotope": "N-14", "isotropic": 5.2, "principal_values": [3.3, 3.3, 9.0]}, {"atom": "N11", "isotope": "N-14", "isotropic": 5.1, "principal_values": [3.2, 3.2, 8.9]}], "localised_orbitals": [{"eV": 1.2, "spin": "up", "filling": 1.0, "share_on_the_near_atoms": 0.81, "largest_shares": {"N270": 0.33, "N267": 0.23, "N259": 0.14}}, {"eV": 1.29, "spin": "up", "filling": 1.0, "share_on_the_near_atoms": 0.79, "largest_shares": {"N259": 0.33, "N267": 0.22, "N270": 0.14}}, {"eV": 1.3, "spin": "down", "filling": 1.0, "share_on_the_near_atoms": 0.81, "largest_shares": {"N270": 0.33, "N267": 0.25, "N259": 0.12}}, {"eV": 1.4, "spin": "down", "filling": 1.0, "share_on_the_near_atoms": 0.8, "largest_shares": {"N259": 0.35, "N267": 0.21, "N270": 0.13}}, {"eV": 2.68, "spin": "down", "filling": 0.0, "share_on_the_near_atoms": 0.81, "largest_shares": {"N295": 0.66}}], "included_correction_for_periodic_images_eV": 0.42, "near_atoms_angstrom": {"N259": [1.74, 1.01, -0.67], "N267": [-1.77, 1.06, -0.59], "N270": [0.03, -2.07, -0.59], "N295": [0.03, 0.02, 2.17], "Ga251": [-1.57, 0.92, -2.43], "Ga254": [0.01, -1.82, -2.44], "Al243": [1.57, 0.91, -2.46], "Ga318": [0.0, -1.89, 2.47], "Ga315": [-1.63, 0.94, 2.47], "Al307": [1.64, 0.95, 2.5], "Ga287": [3.14, 0.0, -0.01], "Ga283": [1.58, 2.73, -0.02], "N231": [0.03, 0.02, -3.16], "Ga288": [-3.18, 0.0, -0.02], "Ga281": [-1.59, -2.76, -0.02], "Al274": [1.58, -2.77, -0.01], "Al275": [-1.61, 2.76, -0.01]}}, "change of HSE06's formation energy in a cell of twice the area, eV": -0.06}, {"charge": "−3", "formation_energy_eV": {"HSE06": 14.7, "HISS": 16.19, "r²SCAN": 12.96}, "in_HSE06": {"net_spin_moment_mu_B": 0, "atoms": [{"atom": "N295", "bonds_angstrom": {"Al307": 1.797, "Ga315": 1.847, "Ga318": 1.848}, "bond_angles_degrees": [116.1, 118.9, 119.0], "iao_charge": -0.99, "iao_charge_in_the_clean_stack": -0.96}, {"atom": "N259", "bonds_angstrom": {"Al243": 1.786, "Ga287": 1.839, "Ga283": 1.84}, "bond_angles_degrees": [115.3, 115.3, 116.3], "iao_charge": -0.99, "iao_charge_in_the_clean_stack": -0.97}, {"atom": "N270", "bonds_angstrom": {"Al274": 1.796, "Ga254": 1.847, "Ga281": 1.849}, "bond_angles_degrees": [111.6, 114.1, 120.2], "iao_charge": -0.99, "iao_charge_in_the_clean_stack": -0.96}, {"atom": "N267", "bonds_angstrom": {"Al275": 1.797, "Ga251": 1.846, "Ga288": 1.848}, "bond_angles_degrees": [111.6, 114.1, 120.3], "iao_charge": -0.99, "iao_charge_in_the_clean_stack": -0.96}], "distances_across_the_defect_angstrom": {"N295–N267": 3.55, "N295–N270": 3.55, "N295–N259": 3.55, "N259–N267": 3.57, "N259–N270": 3.58, "N270–N267": 3.66}, "largest_move_of_a_host_atom_angstrom": {"within 5 Å": 0.33, "beyond": 0.05}, "localised_orbitals": [{"eV": 0.89, "spin": "both", "filling": 1.0, "share_on_the_near_atoms": 0.72, "largest_shares": {"N295": 0.16, "N267": 0.16, "N259": 0.15, "N270": 0.15}}, {"eV": 1.59, "spin": "both", "filling": 1.0, "share_on_the_near_atoms": 0.81, "largest_shares": {"N267": 0.29, "N270": 0.26, "N259": 0.13}}, {"eV": 1.65, "spin": "both", "filling": 1.0, "share_on_the_near_atoms": 0.78, "largest_shares": {"N295": 0.38, "N270": 0.23}}, {"eV": 1.71, "spin": "both", "filling": 1.0, "share_on_the_near_atoms": 0.79, "largest_shares": {"N259": 0.35, "N267": 0.2, "N295": 0.1}}], "included_correction_for_periodic_images_eV": 0.9, "near_atoms_angstrom": {"N259": [1.77, 1.03, -0.71], "N270": [0.03, -2.09, -0.62], "N267": [-1.8, 1.08, -0.62], "N295": [0.04, 0.02, 2.23], "Ga254": [0.01, -1.82, -2.45], "Ga251": [-1.57, 0.92, -2.44], "Ga318": [0.0, -1.81, 2.47], "Ga315": [-1.57, 0.91, 2.47], "Al243": [1.58, 0.92, -2.48], "Al307": [1.57, 0.91, 2.52], "Ga287": [3.13, 0.0, 0.0], "Ga283": [1.57, 2.72, 0.0], "N231": [0.03, 0.02, -3.17], "Ga288": [-3.17, 0.01, -0.01], "Ga281": [-1.58, -2.76, -0.01], "Al274": [1.58, -2.77, 0.0], "Al275": [-1.61, 2.76, 0.0]}}, "change of HSE06's formation energy in a cell of twice the area, eV": 0.01}], "agreement_of_the_functionals": {"formation_energies_of_one_sign": "8 of 8"}, "run_times": ["r²SCAN relaxation in our DFT code (320 atoms): 85 s on 16 vCPUs (AMD EPYC).", "search of the defect's forms with the learned potential PET-MAD, 2 runs (319 atoms): 269 to 309 s each on 16 vCPUs (Intel Xeon).", "r²SCAN single point with a search for lower states in our DFT code (320 atoms): 108 s on 32 vCPUs (AMD EPYC).", "r²SCAN rough single points on the proposed forms in our DFT code, 4 runs (319 atoms): 281 to 330 s each on 16 vCPUs (Intel Xeon).", "r²SCAN relaxation in our DFT code, 45 runs (319 to 320 atoms): 11 to 52 s each on one H100.", "relaxations with a learned potential, and not DFT, 16 runs (319 atoms): 6 to 23 s each on one shared H100.", "r²SCAN single point with a search for lower states in our DFT code, 9 runs (319 atoms): 15 to 43 s each on one H100.", "HSE06 relaxation in our DFT code (320 atoms): 271 s on 32 vCPUs (AMD EPYC).", "HSE06 single point with a search for lower states in our DFT code (320 atoms): 49 s on one H200.", "HSE06 relaxation in our DFT code, 19 runs (319 to 639 atoms): 20 to 150 s each on one H100.", "HSE06 single point with a search for lower states in our DFT code, 20 runs (319 atoms): 51 to 281 s each on one H100.", "HISS single point with a search for lower states in our DFT code, 8 runs (319 atoms): 63 to 194 s each on one H100.", "HISS single point with a search for lower states in our DFT code (320 atoms): 75 s on one H200.", "TASK single point with a search for lower states in our DFT code, 8 runs (319 atoms): 15 to 42 s each on one H100.", "TASK single point with a search for lower states in our DFT code (320 atoms): 121 s on 32 vCPUs (AMD EPYC).", "HSE06 relaxation in our DFT code (640 atoms): 41 s on one H200."]}